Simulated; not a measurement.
{"material": "AlN with Zn on 33.3% of the cation sites and Ta on 16.7% of the cation sites, stress-free", "series": ["AlN with 16 X on cation sites and 8 Ta on cation sites, in a cell of 48 formula units, stress-free: the element X changes", "AlN with 16 Zn on cation sites and 8 X on cation sites, in a cell of 48 formula units, stress-free: the element X changes", "AlN with 2n Zn on cation sites and n Ta on cation sites, in a cell of 48 formula units, stress-free: the number n changes"], "method": "Plane-wave PAW DFT in our DFT code, with static nuclei, in a neutral periodic cell of 48 formula units, Al24Zn16Ta8N48. Structures were searched with the learned potential PET-MAD, which also proposed the steps, and relaxed on r²SCAN+rVV10's forces at the k-point (¼, ¼, ¼). Values in r²SCAN, PBEsol and LDA are each relaxed again in that functional, on its own lattice, and HSE06's are single points on the r²SCAN+rVV10 structures. Energies, gaps and charges are taken on four k-points that include Γ, after a search for lower electronic states, which also tries spin in the main method, and in the others if the gap is narrow. A gap is between the last filled and the first empty level there, a defect's included. The smooth cutoff is centred at 570 eV, or 510 eV in HSE06. The cell's size and c/a are free, and it keeps its hexagonal or cubic shape. The cations are in one fixed quasi-random arrangement. Coordinations are Hoppe's effective ones, with their weighted bond lengths. The layered structure is the wurtzite's own cell, relaxed with each column's mean buckling held at zero, so it needn't be a minimum. Rock salt and zinc blende have a quasi-random arrangement of their own. Two cells' levels are lined up by the mean electrostatic potential at their N atoms. There is no vibrational, surface or interface energy.", "known_errors": ["The checks against measurements give mean differences, for r²SCAN+rVV10 unless another method is named. Our marks were set beforehand. A value's is in brackets, and changes between compositions or stresses have to be within 50% of their size, with 80% going the right way.", "The lattice constant a, against AlScN and GaScN films: 0.8% off on 13 values (mark 1%); the changes are 31% off; 9 of 9 go the right way. This met our marks.", "The ratio c/a, against AlScN, AlBN, GaScN and ZnMgO films: 0.9% off on 20 values (mark 1.5%); the changes are 33% off; 12 of 12 go the right way. This met our marks.", "The HSE06 gap, against AlScN, AlBN, AlYN and ZnMgO films: 12% off on 13 values (mark 10%); the changes are 39% off; 7 of 8 go the right way. This missed our marks.", "The dopant's share past which rock salt is lower than wurtzite, against where it first appears in films: 33% off on 4 values (mark 25%). This missed our marks. It's 49% against 35 to 40% in AlScN, 37% against 58% in ZnMgO, and 19% against 30% in AlCrN.", "Other dopants weren't checked, nor the effects of vacancies or strain.", "VASP's r²SCAN+rVV10 differs by 1% on 7 energies (of 339 meV per formula unit on average).", "In undoped crystals, on 33 energies (of 350 meV per formula unit on average), the differences from the RPA are 3% for r²SCAN+rVV10, 5% for r²SCAN, 9% for PBEsol, 6% for LDA and 4% for HSE06.", "A doped cell's stress-free phases are searched twice, the second time harder. So a lower form may remain.", "Another quasi-random arrangement of the dopants changed 36 energies between phases by 5% on average, and 27 meV per formula unit at most."], "energy_over_the_wurtzite_phase_meV_per_formula_unit": {"layered hexagonal (held flat)": {"r²SCAN+rVV10": 124.9, "r²SCAN": 135.7, "PBEsol": 102.9, "LDA": 101.9, "HSE06": 121.2, "methods_agree_on_the_sign": "yes"}, "rock salt": {"r²SCAN+rVV10": 263.5, "r²SCAN": 312.1, "PBEsol": 212.4, "LDA": 207.4, "HSE06": 273.0, "methods_agree_on_the_sign": "yes"}, "zinc blende": {"r²SCAN+rVV10": 48.1, "r²SCAN": 47.3, "PBEsol": 43.1, "LDA": 46.1, "HSE06": 55.0, "methods_agree_on_the_sign": "yes"}}, "lowest_of_these": {"r²SCAN+rVV10": "wurtzite", "r²SCAN": "wurtzite", "PBEsol": "wurtzite", "LDA": "wurtzite", "HSE06": "wurtzite"}, "changes": {"from": "AlN, stress-free", "the layered hexagonal (held flat) phase's energy over the wurtzite phase's, in meV per formula unit": {"r²SCAN+rVV10": -92.5, "r²SCAN": -91.7, "PBEsol": -81.8, "LDA": -79.3, "HSE06": -94.7, "methods_agree_on_the_sign": "yes"}, "the rock salt phase's energy over the wurtzite phase's, in meV per formula unit": {"r²SCAN+rVV10": -37.4, "r²SCAN": -30.1, "PBEsol": 3.7, "LDA": 13.4, "HSE06": -17.4, "methods_agree_on_the_sign": "no"}, "the zinc blende phase's energy over the wurtzite phase's, in meV per formula unit": {"r²SCAN+rVV10": 0.2, "r²SCAN": -1.0, "PBEsol": -1.4, "LDA": 1.0, "HSE06": 2.7, "methods_agree_on_the_sign": "too close to tell"}, "the wurtzite phase's gap, in eV": {"r²SCAN+rVV10": -3.46, "r²SCAN": -3.56, "PBEsol": -2.91, "LDA": -3.26, "HSE06": -3.39, "methods_agree_on_the_sign": "yes"}, "the wurtzite phase's last filled and first empty levels, in eV": {"HSE06": [2.07, -1.31]}}, "phases": {"wurtzite": {"search": "PET-MAD relaxed 51 starts, of which 51 kept this phase, and r²SCAN+rVV10 refined 2.", "r²SCAN+rVV10": {"a_A": 3.227, "c_A": 5.056, "c_over_a": 1.567, "mean_u": 0.3882, "least_and_most_buckling_of_a_column_A": [0.43, 0.71], "volume_per_cation_site_A3": 22.79, "by_element": {"Al": {"coordination": 3.9, "bond_A": 1.892, "bader_charge_e": 2.5}, "Ta": {"coordination": 3.9, "bond_A": 1.956, "bader_charge_e": 2.51}, "Zn": {"coordination": 3.8, "bond_A": 2.016, "bader_charge_e": 1.1}, "N": {"coordination": 3.8, "bond_A": 1.94, "bader_charge_e": -2.04}}}, "r²SCAN": {"a_A": 3.232, "c_A": 5.087}, "PBEsol": {"a_A": 3.23, "c_A": 5.053}, "LDA": {"a_A": 3.202, "c_A": 5.003}, "gap_eV": {"r²SCAN+rVV10": 1.43, "r²SCAN": 1.34, "PBEsol": 1.2, "LDA": 1.16, "HSE06": 2.24}}, "layered hexagonal (held flat)": {"r²SCAN+rVV10": {"a_A": 3.38, "c_A": 4.395, "c_over_a": 1.3, "mean_u": 0.5, "least_and_most_buckling_of_a_column_A": [0.0, 0.0], "volume_per_cation_site_A3": 21.74, "by_element": {"Al": {"coordination": 4.3, "bond_A": 1.943, "bader_charge_e": 2.52}, "Ta": {"coordination": 4.5, "bond_A": 2.003, "bader_charge_e": 2.56}, "Zn": {"coordination": 4.2, "bond_A": 2.057, "bader_charge_e": 1.14}, "N": {"coordination": 4.2, "bond_A": 1.988, "bader_charge_e": -2.06}}}, "r²SCAN": {"a_A": 3.384, "c_A": 4.409}, "PBEsol": {"a_A": 3.383, "c_A": 4.398}, "LDA": {"a_A": 3.354, "c_A": 4.358}, "gap_eV": {"r²SCAN+rVV10": 1.47, "r²SCAN": 1.52, "PBEsol": 1.17, "LDA": 1.1, "HSE06": 2.27}, "last_filled_and_first_empty_levels'_shifts_from_the_wurtzite_phase_eV": {"HSE06": [-0.33, -0.3]}}, "rock salt": {"search": "PET-MAD relaxed 51 starts, of which 51 kept this phase, and r²SCAN+rVV10 refined 2.", "r²SCAN+rVV10": {"a_A": 4.218, "volume_per_cation_site_A3": 18.77, "by_element": {"Al": {"coordination": 5.6, "bond_A": 2.046, "bader_charge_e": 2.53}, "Ta": {"coordination": 5.5, "bond_A": 2.07, "bader_charge_e": 2.62}, "Zn": {"coordination": 5.6, "bond_A": 2.163, "bader_charge_e": 1.19}, "N": {"coordination": 5.5, "bond_A": 2.085, "bader_charge_e": -2.1}}}, "r²SCAN": {"a_A": 4.227}, "PBEsol": {"a_A": 4.22}, "LDA": {"a_A": 4.184}, "gap_eV": {"r²SCAN+rVV10": 1.28, "r²SCAN": 1.33, "PBEsol": 0.94, "LDA": 0.87, "HSE06": 2.05}, "last_filled_and_first_empty_levels'_shifts_from_the_wurtzite_phase_eV": {"HSE06": [-0.36, -0.56]}}, "zinc blende": {"search": "PET-MAD relaxed 51 starts, of which 51 kept this phase, and r²SCAN+rVV10 refined 2.", "r²SCAN+rVV10": {"a_A": 4.513, "volume_per_cation_site_A3": 22.98, "by_element": {"Al": {"coordination": 3.9, "bond_A": 1.891, "bader_charge_e": 2.49}, "Ta": {"coordination": 3.9, "bond_A": 1.939, "bader_charge_e": 2.45}, "Zn": {"coordination": 3.7, "bond_A": 2.022, "bader_charge_e": 1.09}, "N": {"coordination": 3.8, "bond_A": 1.935, "bader_charge_e": -2.02}}}, "r²SCAN": {"a_A": 4.523}, "PBEsol": {"a_A": 4.516}, "LDA": {"a_A": 4.475}, "gap_eV": {"r²SCAN+rVV10": 0.81, "r²SCAN": 0.86, "PBEsol": 0.61, "LDA": 0.52, "HSE06": 1.52}, "last_filled_and_first_empty_levels'_shifts_from_the_wurtzite_phase_eV": {"HSE06": [-0.05, -0.78]}}}, "r²SCAN+rVV10_structure_of_the_wurtzite_phase": {"cell_A": [[9.68, 0.0, 0.0], [0.0, 11.177, 0.0], [0.0, 0.0, 10.111]], "fractional_positions": {"Al": "0.9918 0.0048 0.9972; 0.1643 0.2519 0.9947; 0.9923 0.0009 0.5029; 0.1674 0.2573 0.5016; 0.9941 0.1733 0.7566; 0.1560 0.4209 0.7556; 0.9945 0.6608 0.2492; 0.9945 0.4917 0.5035; 0.9836 0.6553 0.7511; 0.3339 0.1664 0.2595; 0.5003 0.4159 0.2550; 0.5013 0.2553 0.4973; 0.4991 0.9219 0.2617; 0.5113 0.9159 0.7546; 0.8314 0.2550 0.9866; 0.6681 0.9969 0.5041; 0.8312 0.2540 0.5076; 0.6717 0.1622 0.7569; 0.8291 0.4174 0.7508; 0.6677 0.4948 0.9938; 0.8344 0.9153 0.2534; 0.6696 0.4946 0.5049; 0.8306 0.7504 0.5020; 0.6744 0.6603 0.7567", "Ta": "0.0036 0.1691 0.2460; 0.1685 0.7455 0.4828; 0.1605 0.9188 0.7476; 0.3346 0.1705 0.7443; 0.3304 0.6653 0.2069; 0.3358 0.6633 0.7790; 0.6644 0.1654 0.2414; 0.6715 0.6642 0.2428", "Zn": "0.1587 0.4229 0.2580; 0.9962 0.4989 0.0001; 0.1478 0.7572 0.0002; 0.1738 0.9240 0.2484; 0.3443 0.0019 0.0096; 0.5063 0.2540 0.9930; 0.3422 0.0045 0.4909; 0.5098 0.4201 0.7584; 0.3277 0.4783 0.9988; 0.5234 0.7593 0.9910; 0.3345 0.4929 0.4992; 0.5039 0.7504 0.5032; 0.6694 0.9979 0.9929; 0.8367 0.4249 0.2571; 0.8417 0.7482 0.9900; 0.8216 0.9094 0.7614", "N": "0.9915 0.0039 0.1927; 0.1733 0.2384 0.1854; 0.9989 0.1667 0.4415; 0.1547 0.4135 0.4551; 0.0076 0.0155 0.6878; 0.1594 0.2523 0.6906; 0.9987 0.1690 0.9455; 0.1593 0.4034 0.9351; 0.9971 0.5086 0.1964; 0.1532 0.7487 0.2097; 0.9943 0.6623 0.4444; 0.1542 0.9158 0.4608; 0.9949 0.4964 0.6901; 0.1683 0.7435 0.6857; 0.0055 0.6634 0.9261; 0.1556 0.9314 0.9336; 0.3456 0.0079 0.2079; 0.4947 0.2502 0.2074; 0.3311 0.1819 0.4475; 0.5127 0.4137 0.4408; 0.3359 0.9966 0.7003; 0.5080 0.2414 0.6851; 0.3243 0.1733 0.9296; 0.5067 0.4210 0.9504; 0.3403 0.4960 0.2045; 0.5061 0.7601 0.2019; 0.3337 0.6710 0.4169; 0.5125 0.9192 0.4435; 0.3202 0.5074 0.7056; 0.5013 0.7448 0.7065; 0.3325 0.6691 0.9725; 0.4993 0.9207 0.9328; 0.6678 0.9966 0.2093; 0.8348 0.2475 0.1831; 0.6718 0.1672 0.4386; 0.8314 0.4115 0.4549; 0.6600 0.0052 0.6873; 0.8330 0.2477 0.6929; 0.6769 0.1696 0.9412; 0.8227 0.4107 0.9347; 0.6569 0.4984 0.1887; 0.8386 0.7535 0.2081; 0.6779 0.6573 0.4349; 0.8351 0.9171 0.4438; 0.6759 0.5048 0.6871; 0.8312 0.7409 0.6842; 0.6740 0.6538 0.9417; 0.8436 0.9196 0.9529"}}, "run_times": ["one phase's search with PET-MAD, and its r²SCAN+rVV10 relaxations in our DFT code, 6 runs (96 atoms): 181 to 241 s each on 8 vCPUs (AMD EPYC, Intel Xeon).", "one route's r²SCAN+rVV10 relaxations and elastic bands in our DFT code, with starts and steps from PET-MAD (96 atoms): 644 s on 8 vCPUs (AMD EPYC).", "r²SCAN+rVV10 single points in our DFT code, with a search for lower electronic states and Bader charges (96 atoms): 1,586 s on 8 vCPUs (Intel Xeon).", "the phases, bands and saddle relaxed again in r²SCAN, in our DFT code, with steps from PET-MAD (96 atoms): 1,138 s on 8 vCPUs (Intel Xeon).", "r²SCAN single points in our DFT code, with a search for lower electronic states (96 atoms): 615 s on 8 vCPUs (Intel Xeon).", "the phases, bands and saddle relaxed again in PBEsol, in our DFT code, with steps from PET-MAD (96 atoms): 960 s on 8 vCPUs (Intel Xeon).", "PBEsol single points in our DFT code, with a search for lower electronic states (96 atoms): 348 s on 8 vCPUs (Intel Xeon).", "the phases, bands and saddle relaxed again in LDA, in our DFT code, with steps from PET-MAD (96 atoms): 1,230 s on 8 vCPUs (Intel Xeon).", "LDA single points in our DFT code, with a search for lower electronic states (96 atoms): 271 s on 8 vCPUs (AMD EPYC 9755).", "HSE06 single points in our DFT code, with a search for lower electronic states (96 atoms): 3,941 s on 16 vCPUs (Intel Xeon)."]}